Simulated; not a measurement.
{"series": "Core levels after adsorption of single atoms on bare Pt(111)", "what_changes": "the element", "about": "These values are gathered from the members' own records, and the series may have further members that aren't given here. A pair of members is compared in the methods that have both. The methods disagree on it if two put it in opposite orders, each by more than any stated margin, and it's otherwise too close to tell if one is within that margin. Signs are counted likewise. A percentage is null where the mean size is within the margin. Agreement between methods doesn't show that they're right.", "quantities": [{"quantity": "shift from the substrate's own line, of a surface atom that the species has changed, in eV", "methods_and_checks": ["Plane-wave PAW DFT in VASP 6.6.1, as the difference of total energies with and without a core hole, corrected on a surface for the hole's periodic images. Each functional takes the same structure, which r²SCAN+rVV10 in our DFT code relaxed, mostly from a learned potential's proposal. Each element's binding energies are tied to one measured line, so the functionals' agreement on their size shows little, and it's their changes between members that test them. The runs have a frozen core, and on our test molecules r²SCAN's 2p shifts of Al, Si, P and S were on average 6 to 7% larger than all-electron PySCF's, by up to 0.6 eV, and some metals' were off by as large a share or more. A small shift whose initial- and final-state parts nearly cancel can be off by a larger one. A member with unlike atoms of an element gives the sort that its note names. Unless the quantity names an element, that atom can be of another element from one member to the next, as the one that binds comes first. Outside metals each face has its own zero, its vacuum level, so a change of binding energy between faces includes that of their potentials, and spectra wouldn't show it as it stands. Members can differ in their site and coverage, and their own records have the known errors."], "members": [{"member": "H", "note": "4f7/2 of surface Pt bonded to H and 9 Pt", "r²SCAN": -0.21, "RPBE": -0.24, "PBEsol": -0.24}, {"member": "N", "note": "4f7/2 of surface Pt bonded to 9 Pt, and to N of the species", "r²SCAN": 0.47, "RPBE": 0.4, "PBEsol": 0.38}, {"member": "O", "note": "4f7/2 of surface Pt bonded to 9 Pt, and to O of the species", "r²SCAN": 0.2, "RPBE": 0.15, "PBEsol": 0.14}, {"member": "F", "note": "4f7/2 of surface Pt bonded to 9 Pt, and to F of the species; its sort is unchecked against measurements", "r²SCAN": 0.46, "RPBE": 0.38, "PBEsol": 0.37}, {"member": "Cl", "note": "4f7/2 of surface Pt bonded to 9 Pt, and to Cl of the species", "r²SCAN": -0.1, "RPBE": -0.13, "PBEsol": -0.12}], "agreement": {"margin": 0.1, "all methods": {"on_each_member's_sign": {"agree": 4, "disagree": 0, "too_close_to_tell": 1}, "on_each_pair's_order": {"agree": 9, "disagree": 0, "too_close_to_tell": 1}}, "RPBE against r²SCAN": {"on_each_member's_sign": {"agree": 4, "disagree": 0, "too_close_to_tell": 1}, "on_each_pair's_order": {"agree": 9, "disagree": 0, "too_close_to_tell": 1}, "mean_difference": -0.052, "mean_absolute_difference_as_percent_of_the_mean_size": 18.1, "mean_absolute_difference_in_changes_between_members_as_percent_of_their_mean_size": 7.3}, "PBEsol against r²SCAN": {"on_each_member's_sign": {"agree": 4, "disagree": 0, "too_close_to_tell": 1}, "on_each_pair's_order": {"agree": 9, "disagree": 0, "too_close_to_tell": 1}, "mean_difference": -0.058, "mean_absolute_difference_as_percent_of_the_mean_size": 20.1, "mean_absolute_difference_in_changes_between_members_as_percent_of_their_mean_size": 10.4}}}]}